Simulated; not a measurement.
{"formula": "EuAcS2", "space_group": "P4/mmm", "property": "optical response and colour of a metal", "method": {"name": "r²SCAN+rVV10", "program": "dft", "known_error": "In our tests on 21 metals, its reflectance near 633 nm missed the measured one by 4 percentage points in the median, but by 19 to 28 in copper, TiN and AuAl₂, and in an earlier test by 38 in VN."}, "notes": ["The spectrum is that of independent particles, without local fields or spin–orbit coupling. The free electrons' damping isn't calculated, but taken as 0.1 eV. The transitions between bands are smeared by 0.1 eV, and their lifetimes, which would smooth peaks and dips, are left out.", "A reflectance is a flat surface's at normal incidence, and the colour is that of its mirror reflection in daylight. They and ε are means over polarisations. The film is free-standing and has that mean ε, and the sunlight is AM1.5G. The sphere is far smaller than the wavelength, and a value for a range is a mean over photon energy. The dip is the lowest clear local minimum from 390 to 750 nm, and its place is only rough.", "These are the figures of the magnetic order that is given, and can change much with that order. The plasma energy and colour can be far off if the moments are false. r²SCAN+rVV10 misplaces the f levels of Eu, so the transitions from or to them are unreliable.", "The lowest plasmon is taken as the first energy at which ε₁ rises through zero with an ε₂ under 2, or under 5 if that zero is sharp. The strongest peak of energy loss can lie far higher.", "The remaining notes are on the crystal's structure and ground state.", "r²SCAN puts Eu's filled 4f levels too high, which narrows the gap of a compound of divalent Eu or closes it, and its volume can be 5% too small."], "caution": "The crystal's structure or ground state is in some doubt; see the notes after the results.", "values": {"unscreened_plasma_energy_of_free_electrons_eV": 3.94, "polarisation_of_plasmon_and_onset": "along c", "lowest_plasmon_eV": 2.19, "interband_onset_eV": null, "width_of_clear_window_above_plasmon_eV": 0.0, "reflectance_percent": {"450 nm": 6, "550 nm": 14, "633 nm": 47, "650 nm": 52}, "permittivity_at_633_nm": {"ε1": -1.6, "ε2": 1.6}, "dip_in_reflectance": {"wavelength_nm": 490, "reflectance_percent": 5}, "interband_ε2": {"0.5 eV": 21, "0.75 eV": 15, "1 eV": 9.1, "1.25 eV": 5.2, "1.5 eV": 2.9, "2 eV": 1.4, "3 eV": 0.91, "5 eV": 3.4}, "plasmonic_quality_−ε1/ε2_at_633_nm": 0.97, "colour_CIELAB": {"L*": 51, "a*": 33, "b*": 38, "C*": 50}, "sunlight_absorbed_by_an_opaque_piece_percent": 49, "daylight_through_a_10_nm_film_percent": 86, "width_of_hyperbolic_range_eV": null, "absorption_of_a_small_sphere_in_water_um2_per_um3": {"400 to 700 nm": 25, "700 to 1350 nm": 25}, "mean_interband_ε2_from_800_to_2500_nm": 9.3}, "structure": {"cell": {"a": 4.229, "c": 5.974}, "sites": [["Eu", "1a", 0, 0, 0], ["Ac", "1d", 0.5, 0.5, 0.5], ["S", "1b", 0, 0, 0.5], ["S", "1c", 0.5, 0.5, 0]], "relaxed_in": "r²SCAN+rVV10", "starting_structure": "a guess, made by putting other elements into another crystal's structure, and relaxing or resizing it with learned potentials"}, "ground_state": {"method": "r²SCAN+rVV10", "program": "dft", "energy_above_hull_meV_per_atom": 12, "magnetic_order": "antiferromagnetic"}, "notes_on_the_results": {"notes": ["The free electrons' plasma energy is 3.94 eV (3.8 across c and 4.3 along c). The plasmon is given for light polarised along c, where the crystal conducts best. With the transitions between bands, the lowest plasmon lies at 2.19 eV, where that polarisation's ε₁ rises through zero and ε₂, with the free electrons' part, is 1.4. By axis, the lowest plasmons are: 2.23 eV across c and 2.19 eV along c.", "For light polarised along c, the ε₂ of the transitions between bands is already over 1 at 0.3 eV, the lowest energy that is looked at, so no onset is given. But it falls under 1 higher up. Counting only energies below 5 eV, it stays there longest from 2.81 eV, and that stretch ends at 3.89 eV. It is over 1 at the plasmon, so no clear window, in which it would stay under 1, opens there.", "At 633 nm, depending on the polarisation, the reflectance runs from 46 to 50%, a contrast of 4 points.", "Between 0.5 and 5 eV, a small sphere of it in water absorbs with its most prominent peak at 1.78 eV, where its cross-section for each volume is 88 μm² per μm³ and ε is −3.2 + 1.9i. The sphere's plasmon needs ε₁ near −3.5 and a small ε₂.", "From 7.69 eV to 7.85 eV, ε₁ is negative for one polarisation and positive for another. But to count as hyperbolic it has to be larger in size than ε₂ in both, and no such range is 0.05 eV wide. Within that stretch it comes nearest at 7.78 eV, where ε is 0.37 + 7.8i across c and −0.34 + 7.5i along c.", "The order of its spins splits polarisations that the structure makes alike, so its contrast between polarisations and any hyperbolic range may owe something to that order, and aren't given as values.", "The remaining notes are on the crystal's structure and ground state.", "r²SCAN+rVV10 can choose the wrong magnetic order in a metal."]}, "run_times": {"this_property": ["r²SCAN+rVV10 single point with independent-particle optics (8 atoms, 1,008 k-points, 107 empty bands, k·p interpolation between the k-points, spin-polarised): 3.8 h on 16 vCPUs (Intel Xeon)."]}}